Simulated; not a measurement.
{"formula": "Y2Cu3Ga5", "space_group": "Ibam", "property": "optical response and colour of a metal", "method": {"name": "r²SCAN", "program": "dft", "known_error": "In our tests on 21 metals, its reflectance near 633 nm missed the measured one by 4 percentage points in the median, but by 19 to 28 in copper, TiN and AuAl₂, and in an earlier test by 38 in VN."}, "notes": ["The spectrum is that of independent particles, without local fields or spin–orbit coupling. The free electrons' damping isn't calculated, but taken as 0.1 eV. The transitions between bands are smeared by 0.1 eV, and their lifetimes, which would smooth peaks and dips, are left out.", "A reflectance is a flat surface's at normal incidence, and the colour is that of its mirror reflection in daylight. They and ε are means over polarisations. The film is free-standing and has that mean ε, and the sunlight is AM1.5G. The sphere is far smaller than the wavelength, and a value for a range is a mean over photon energy. The dip is the lowest clear local minimum from 390 to 750 nm, and its place is only rough.", "r²SCAN puts the filled d bands of Cu too high, so any transitions from them begin too low, in a true metal by some tenths of an eV.", "The lowest plasmon is taken as the first energy at which ε₁ rises through zero with an ε₂ under 2, or under 5 if that zero is sharp. The strongest peak of energy loss can lie far higher. Over 8 eV ε₁ often grazes zero, so the plasmon can be many eV wide, and another zero could have counted. Its energy hasn't been tested against measurement."], "caution": "The crystal's structure or ground state is in some doubt; see the notes after the results.", "structure": {"cell": {"a": 10.187, "b": 11.59, "c": 5.793}, "sites": [["Y", "8j", 0.242, 0.3714, 0], ["Cu", "4a", 0, 0, 0.25], ["Cu", "8j", 0.1229, 0.6299, 0], ["Ga", "4b", 0.5, 0, 0.25], ["Ga", "8g", 0, 0.24, 0.25], ["Ga", "8j", 0.1479, 0.111, 0]], "relaxed_in": "r²SCAN", "starting_structure": "a calculated one from the Alexandria database"}, "values": {"unscreened_plasma_energy_of_free_electrons_eV": 4.87, "least_unscreened_plasma_energy_over_polarisations_eV": 4.64, "polarisation_of_plasmon_and_onset": "none, as they are those of the mean ε", "lowest_plasmon_eV": 14.22, "interband_onset_eV": null, "reflectance_percent": {"450 nm": 50, "550 nm": 51, "633 nm": 48, "650 nm": 49}, "permittivity_at_633_nm": {"ε1": 0.51, "ε2": 15}, "dip_in_reflectance": {"wavelength_nm": 620, "reflectance_percent": 48}, "interband_ε2": {"0.5 eV": 65, "0.75 eV": 37, "1 eV": 24, "1.25 eV": 20, "1.5 eV": 17, "2 eV": 15, "3 eV": 14, "5 eV": 8.2}, "colour_CIELAB": {"L*": 76, "a*": -3, "b*": 0, "C*": 3}, "sunlight_absorbed_by_an_opaque_piece_percent": 39, "daylight_through_a_10_nm_film_percent": 26, "width_of_hyperbolic_range_eV": 0.0, "absorption_of_a_small_sphere_in_water_um2_per_um3": {"400 to 700 nm": 16, "700 to 1350 nm": 6.7}, "mean_interband_ε2_from_800_to_2500_nm": 29}, "ground_state": {"method": "r²SCAN", "program": "dft", "energy_above_hull_meV_per_atom": 0, "magnetic_order": "none"}, "notes_on_the_results": {"notes": ["The free electrons' plasma energy is 4.87 eV (4.6 along a, 5.0 along b and 4.9 along c). The mean ε₁ first rises through zero at 1.92 eV, but with an ε₂ of 15 that is too damped to count as a plasmon. The lowest zero that is sharp, or has little loss, is the plasmon at 14.22 eV.", "Up to 8 eV, the mean ε₂ of the transitions between bands has a local peak of 18 at 2.3 eV. It is already over 1 at 0.3 eV, the lowest energy that is looked at, so no onset is given. A clear window, in which it stays under 1 just above the plasmon, is looked for only where the plasmon lies under 5 eV.", "At 633 nm, by axis, ε is −0.37 + 14i along a, 0.12 + 16i along b and 1.8 + 15i along c. Depending on the polarisation, it reflects 48% along a, 50% along b and 46% along c, a contrast of 3 points by the unrounded values.", "The absorption of a small sphere of it in water has no strong, clear peak between 0.5 and 5 eV, but rises to 65 μm² per μm³ by 5 eV. The sphere's plasmon needs ε₁ near −3.5 and a small ε₂.", "From 2.29 eV to 3.41 eV, ε₁ is negative for one polarisation and positive for another, and that is the widest of several such stretches. But to count as hyperbolic it has to be larger in size than ε₂ in both, and no such range is 0.05 eV wide. Within that stretch it comes nearest at 2.99 eV, where ε is 1.8 + 13i along a, −0.27 + 14i along b and −1.9 + 14i along c.", "The remaining notes are on the crystal's structure and ground state.", "Learned potentials relaxed some other structures of this formula and put them higher, and DFT didn't calculate them, so one may still be lower."]}, "run_times": {"this_property": ["r²SCAN single point with independent-particle optics (20 atoms, 180 k-points, 90-point k-mesh for the optics, 267 bands, k·p interpolation between the k-points): 45 s on 16 vCPUs (AMD EPYC)."]}}